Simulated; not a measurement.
{"formula": "LaSn3Se6", "space_group": "P2_1/m", "property": "Mössbauer parameters", "of": {"nucleus": "119Sn"}, "method": {"name": "r²SCAN+rVV10", "program": "dft", "known_error": "In our tests its isomer shifts missed 27 measured ones by 0.12 mm/s on average, and its splittings were typically a quarter off, and too large for tin(II)."}, "notes": ["The parameters are for atoms at rest. Velocities are for the γ ray of 23.87 keV. The splitting has the sign of eQVzz, for the excited level's tabulated quadrupole moment Q of −132 mb (Stone, IAEA, INDC(NDS)-0833, 2021). A site's number counts its element's sites in the structure's order.", "The isomer shift is against CaSnO₃ or SnO₂, from the density at the nucleus by a straight line that is fitted to the measured shifts of 27 sites. How well it ranks similar crystals hasn't been tested.", "Spin–orbit coupling is left out, which can move the gradients at and beside Sn. In our tests it moved some heavy elements' by next to nothing, and Bi's in Bi₂Se₃ by over half."], "values": {"sites": {"Sn1": {"isomer_shift_mm_per_s": 3.31, "quadrupole_splitting_mm_per_s": 1.02, "Vzz_1e21_V_per_m2": -12.3, "asymmetry": 0.1, "Vzz_axis": "at 16° to its shortest bond (to Se)"}, "Sn2": {"isomer_shift_mm_per_s": 2.02, "quadrupole_splitting_mm_per_s": 1.04, "Vzz_1e21_V_per_m2": -11.8, "asymmetry": 0.65, "Vzz_axis": "at 12° to its shortest bond (to Se)"}, "Sn3": {"isomer_shift_mm_per_s": 2.53, "quadrupole_splitting_mm_per_s": 0.24, "Vzz_1e21_V_per_m2": -2.61, "asymmetry": 0.75, "Vzz_axis": "along a (towards a neighbouring Se)"}}, "mean_isomer_shift_mm_per_s": 2.62}, "structure": {"cell": {"a": 12.012, "b": 4.096, "c": 12.327, "beta": 117.2}, "sites": [["La", "2e", 0.2218, 0.25, 0.0698], ["Sn", "2e", 0.3675, 0.25, 0.4946], ["Sn", "2e", 0.6326, 0.25, 0.1635], ["Sn", "2e", 0.9414, 0.25, 0.7111], ["Se", "2e", 0.1284, 0.25, 0.4608], ["Se", "2e", 0.2106, 0.25, 0.7925], ["Se", "2e", 0.5556, 0.25, 0.331], ["Se", "2e", 0.5822, 0.25, 0.9326], ["Se", "2e", 0.7302, 0.25, 0.7305], ["Se", "2e", 0.9744, 0.25, 0.0984]], "relaxed_in": "r²SCAN+rVV10", "starting_structure": "a calculated one from the Alexandria database"}, "ground_state": {"method": "r²SCAN+rVV10", "program": "dft", "energy_above_hull_meV_per_atom": 73, "magnetic_order": "none"}, "notes_on_the_results": {"notes": ["By Löwdin's projections, Sn1's valence shell holds 1.79 s and 1.84 p electrons, of which the p orbital along the axis of Vzz holds 0.70 electrons, and the two across it 0.57 each on average; Sn2's valence shell holds 1.39 s and 1.99 p electrons, of which the p orbital along the axis of Vzz holds 0.70 electrons, and the two across it 0.64 each on average; Sn3's valence shell holds 1.55 s and 1.92 p electrons, of which the p orbital along the axis of Vzz holds 0.64 electrons, and the two across it 0.64 each on average. These counts move charge from anions to cations, so they compare only between sites with like neighbours, and to about 0.03 electron. In our tests an imbalance of under 0.2 electron followed the gradient poorly. In a few test crystals an s electron was worth about +3.6 mm/s of shift, and a p electron −0.4."]}, "run_times": {"this_property": ["r²SCAN+rVV10 single point with electric field gradients, 2 runs (20 atoms): 43 s (160 k-points) and 49 s (330 k-points) on 16 vCPUs (AMD EPYC).", "r²SCAN+rVV10 single point (20 atoms, 160 k-points): 68 s on 16 vCPUs (AMD EPYC).", "Together these used 43 vCPU-minutes."]}}